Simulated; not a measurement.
{"material": "amorphous Al₄₅B₂₇Si₂₃Ba₅ oxide", "nominal_atomic_percent": {"Al": 17.37, "B": 10.42, "Ba": 1.93, "O": 61.39, "Si": 8.88}, "how_its_cells_were_made": "The learned potential PET-MAD-S 1.6 cooled 6 melts of about 101 atoms (starting temperature 3800 to 4400 K) at 110 to 120 K/ps, with its pressure corrected to DFT's, to 45% of their starting temperature, and then to 300 K in a few ps. VASP, in r²SCAN+rVV10 without spin, then relaxed each glass's atoms and volume at 0 K. Springs kept the hot anions from pairing. So fast a quench leaves more disorder than a real glass has, and the composition may really crystallise or unmix.", "caution": "Some of these results are doubtful; see the notes after them.", "cells": 6, "density": {"method": "The volume that VASP's r²SCAN+rVV10 gave after the learned potential's quench.", "known_error": "It was 4% from the measured density (root mean square) in 45 oxide glasses and dense films.", "caution": "Some of these results are doubtful; see the notes after them.", "g_per_cm3": 2.64, "notes_on_the_results": {"caution": ["In cell 6, 9.7% of the volume lies over 2.2 Å from any atom, where another cell of this glass has 2%. Such holes can put the density, the conductivity and the dielectric constants far under a dense film's."]}}, "thermal_conductivity": {"method": "Calculated by the harmonic theory of Allen and Feldman, in r²SCAN+rVV10 without spin, by our plane-wave PAW DFT code. That relaxed each cell's atoms again at its volume, to 0.003 eV/Å, and found its force constants by perturbation theory, at 500 eV and Γ. They were interpolated to 4×4×4 wavevectors, with the long-ranged forces of the Born charges. A mode's diffusivity sums its couplings to the others by the heat flux, and we gave that sum's delta function a Gaussian's standard deviation of 1.6 meV, which is four spacings of the lower half of the modes. The modes have Bose–Einstein statistics, and the structure is frozen at every temperature. Anharmonicity, the long free paths of sound waves, any electrons' heat and a film's interfaces are left out.", "known_error": "It usually reads low, and it failed its check on films. For about 55 bulk oxide glasses at room temperature, it gave a median 0.8 of the measured value, and 0.65 to 1.1 for eight in ten. About a quarter of those were measured as diffusivities, which we multiplied by our own heat capacities. For 19 oxide and nitride films the median was 0.8 too, but that range was 0.5 to 1.6, and it predicted the changes between one laboratory's films no better than assuming none. In–Zn and In–Ga–Zn oxides read 0.45 to 0.75, and no oxide of Hf or Zr could be checked. Other temperatures are nearly unchecked, and the cold values can be much lower still, as Si₃N₄'s was at 100 K.", "numerical_tests": "In tests on three to fourteen oxide cells each, other k-points, a higher cutoff or HSE06 moved the value at 300 K by under 2%. Twice the atoms moved Al₂O₃'s by 2%, and SiO₂'s by −1 ± 8%. VASP's force constants, with our own sum, agreed within 3% in two cells.", "cautions": ["Some of these results are doubtful; see the notes after them."], "at_300_k_w_per_m_k": 0.805, "its_standard_error_over_the_cells": 0.03, "by_cell_at_300_k_w_per_m_k": {"1": 0.804, "2": 0.813, "3": 0.829, "4": 0.883, "5": 0.822, "6": 0.678}, "thermal_diffusivity_at_300_k_mm2_per_s": 0.423, "by_temperature_w_per_m_k": {"100 K": 0.382, "150 K": 0.542, "200 K": 0.658, "250 K": 0.742, "300 K": 0.805, "400 K": 0.888, "500 K": 0.939, "600 K": 0.971}, "notes_on_the_results": {"cautions": ["In cell 3, some interpolated modes away from Γ are imaginary, and are left out."]}}, "minimum_thermal_conductivity": {"method": "Cahill and Pohl's formula, for comparison, with the speeds of sound from Voigt's averages of VASP's r²SCAN+rVV10 elastic constants. For those a learned potential proposed how the ions follow a strain.", "known_error": "For about 75 oxides and nitrides, the value at 300 K was a median 1.0 times the measured one, and 0.7 to 1.6 for eight in ten. Such cells' Young's moduli average about a fifth under the measured ones, so the speeds are probably a tenth low.", "longitudinal_and_transverse_speeds_km_per_s": [5.65, 3.1], "at_300_k_w_per_m_k": 1.0, "at_high_temperature_w_per_m_k": 1.2}, "thermodynamics": {"method": "Our harmonic sums over the same r²SCAN+rVV10 modes of our DFT code, at constant volume.", "known_error": "They weren't checked against measurements. They leave out anharmonicity, expansion, the glass transition and the configurational entropy.", "heat_capacity_j_per_g_k": {"100 K": 0.26, "150 K": 0.404, "200 K": 0.528, "250 K": 0.633, "300 K": 0.721, "400 K": 0.852, "500 K": 0.941, "600 K": 1.0}, "vibrational_entropy_at_300_k_j_per_k_and_mole_of_atoms": 14.5, "zero_point_energy_mev_per_atom": 103.0}, "vibrations": {"method": "Our sums over the same harmonic r²SCAN+rVV10 modes and Allen–Feldman diffusivities of our DFT code, with the cells pooled. A participation ratio is 1 where all atoms share a mode's energy equally.", "known_error": "They weren't checked against measurements. In four cells of various glasses, VASP's wavenumbers agreed within about 5 cm⁻¹ (root mean square). So small a cell describes the lowest band poorly, and overstates a localised mode's participation ratio.", "columns": ["per cent of the modes", "their mean diffusivity in mm²/s", "per cent of the conductivity at 300 K", "their mean participation ratio at Γ", "per cent of the infrared intensity at Γ, by the Born charges of every cell"], "by_wavenumber_per_cm": {"0 to 100": [6.3, 0.675, 16.5, 0.22, 0.5], "100 to 200": [12.3, 0.559, 25.8, 0.43, 1.1], "200 to 300": [12.1, 0.497, 21.1, 0.44, 2.1], "300 to 400": [11.6, 0.406, 14.7, 0.42, 5.0], "400 to 500": [9.5, 0.35, 9.0, 0.42, 6.0], "500 to 600": [7.8, 0.262, 4.6, 0.35, 5.8], "600 to 700": [8.8, 0.249, 4.0, 0.31, 8.2], "700 to 800": [8.3, 0.198, 2.4, 0.26, 11.0], "800 to 900": [5.2, 0.14, 0.9, 0.16, 9.3], "900 to 1000": [4.0, 0.1, 0.4, 0.1, 7.1], "1000 to 1100": [4.5, 0.092, 0.3, 0.09, 9.4], "1100 to 1200": [3.2, 0.12, 0.2, 0.07, 10.1], "1200 to 1300": [2.0, 0.121, 0.1, 0.06, 6.2], "1300 to 1400": [1.5, 0.091, 0.0, 0.05, 5.7], "1400 to 1500": [2.0, 0.146, 0.1, 0.05, 8.7], "1500 to 1600": [0.8, 0.115, 0.0, 0.03, 3.4], "2000 to 2100": [0.1, 0.028, 0.0, 0.02, 0.3]}}, "dielectric_response": {"method": "Perturbation theory in r²SCAN+rVV10 by our DFT code, on a shifted 2×2×2 mesh, with the ions' part from the harmonic modes at Γ. One soft mode can dominate that part in a cell, so these are medians over every cell.", "known_error": "These weren't themselves checked against measurements. In 356 oxide cells both constants were a median 2% above those of a method in VASP, whose static constant erred by about 25% against measured oxides. That one was 1.6 to 1.8 times too high for five of nine films with much La or Zr, and only 0.4 to 0.6 of the four highest measured constants, those of Nb₂O₅, SrTa₂O₆, LaLuO₃ and a bismuth borate.", "electronic_dielectric_constant": 2.44, "static_dielectric_constant": 6.36, "mean_born_charges_e": {"Al": 2.71, "B": 2.12, "Ba": 2.62, "O": -1.66, "Si": 3.1}}, "notes_on_the_results": {"caution": ["In these cells, as last relaxed in r²SCAN+rVV10 by our DFT code, boron has only two neighbours within 2 Å at 1 of 63 sites. The learned potential's fast quench often leaves such atoms, which a real glass needn't have. In r²SCAN+rVV10, cells with them typically have a harmonic mode at 1,800 to 2,100 cm⁻¹, which cells without them lack."]}, "run_times": ["r²SCAN+rVV10 relaxation, perturbation theory with a field and Allen–Feldman sums in our DFT code, 6 runs (101 atoms): 366 to 782 s each on 16 vCPUs (AMD EPYC)."]}